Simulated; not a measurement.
{"formula": "ZrMnZn17", "space_group": "R3m", "property": "magnetocrystalline anisotropy and orbital moments", "method": {"name": "r²SCAN with spin–orbit coupling, in the projected form, by second variation, summed by tetrahedra", "program": "dft", "known_error": "On 20 ferromagnetic metals in our tests, given their measured structures and orders, it had the measured easy direction for 16 and the anisotropy constant within a factor of two for 10, but another order can reverse its sign. r²SCAN has no unique form for spins that can tilt. On 60 random magnets with small cells, in the DFT code but with smearing, older PAW data and coarser k-meshes, the spin–orbit part in its multicollinear form, which we trust less, differed from the projected form's by a median of 21%, and had the other sign for 6. In the projected form, second variation came within 10% of self-consistent runs for 56 of the 58 of those that had both."}, "notes": ["The anisotropy is for 0 K, and includes the dipolar energy. We haven't tested the orbital moments against measurements.", "The remaining notes are on the crystal's structure and ground state.", "r²SCAN can give a metal moments that are too large, or that the real one lacks, and can choose the wrong order."], "caution": "Some of these results are doubtful; see the notes after them.", "values": {"anisotropy_constant_MJ_per_m3": -0.021, "anisotropy_energy_meV_per_magnetic_atom": -0.037, "easy_plane_at_right_angles_to": "c", "direction_is_clear_of_the_k_point_error": false, "spin_magnetisation_T": 0.17, "orbital_moments_μB": {"spins along c": {"Zr": -0.003, "Mn": 0.009}, "spins along a": {"Zr": -0.003, "Mn": 0.01}}}, "structure": {"cell": {"a": 8.669, "c": 12.973}, "sites": [["Zr", "3a", 0, 0, -0.0004], ["Mn", "3a", 0, 0, 0.2771], ["Zn", "3a", 0, 0, 0.565], ["Zn", "3a", 0, 0, 0.766], ["Zn", "9b", 0.1608, 0.8392, 0.1525], ["Zn", "9b", 0.1686, 0.8314, 0.5026], ["Zn", "9b", 0.1696, 0.8304, 0.8406], ["Zn", "18c", 0.0255, 0.351, 0.3317]], "relaxed_in": "r²SCAN", "starting_structure": "a calculated one from the Alexandria database"}, "ground_state": {"method": "r²SCAN", "program": "dft", "energy_above_hull_meV_per_atom": 37, "magnetic_order": "ferromagnetic"}, "notes_on_the_results": {"notes": ["Spin–orbit coupling is added to the collinear state by second variation. In r²SCAN the spin moments within atomic spheres are Zr 0.09, Mn 4.20 μB.", "The spins come out lying in the plane at right angles to c. Along c they cost 0.0370 meV per magnetic atom more, so K = −0.0211 MJ/m³, to within about 0.0129 from the k-points and how they are summed. K is too near its error, so which direction is easier isn't settled.", "In meV per magnetic atom, the energy along a less that along c is made of −0.0372 from spin–orbit coupling in second variation with smearing, −0.0016 from removing the smearing and +0.0018 from the dipolar fields between the atoms (without a sample's shape). Half the change in each element's spin–orbit energy is Zr −0.0273, Mn +0.0147, Zn −0.0247. That splits what two elements cause together equally between them, and would add up to the first part if second order were exact.", "Orbital moments are means over a site's atoms, projected on orthogonalised (Löwdin) atomic orbitals, in second variation, and positive where parallel to the atom's spin.", "The anisotropy field 2|K|/M would be 0.309 T, but no field, magnetic hardness or energy product is given as a value, since K's sign isn't settled.", "The dipolar part is summed over the spin density of the run without spin–orbit coupling. It leaves out each atom's field on itself, taking an atom to be all the points that lie nearest to it. With touching spheres as the atoms, it would be +0.0043 meV per magnetic atom, in place of +0.0018.", "In its projected form, r²SCAN sees the spin density only along the direction that is being tested, so a tilt of the spins away from that direction has no exchange field.", "The finest k-mesh has 1,400 points. The directions' energies are summed on it by tetrahedra, which have no smearing but converge more slowly with the k-mesh. The density, the spin and orbital moments and the elements' shares have a Gaussian smearing of 0.1 eV. The PAW data and the cutoff, of 528 eV, are the defaults of the DFT code."]}, "run_times": {"this_property": ["r²SCAN single point (19 atoms, 175 k-points, spin-polarised): 34 s on 8 vCPUs (Intel Xeon).", "NumPy and SciPy, dipolar sum over the spin density: 9 s on 8 vCPUs (Intel Xeon).", "r²SCAN single point with force-theorem magnetic anisotropy, continued from the converged state (19 atoms, 175 k-points, 1,400-point k-mesh for the non-self-consistent bands, spin-polarised): 5.0 min on 8 vCPUs (Intel Xeon).", "Together these used 46 vCPU-minutes."]}}